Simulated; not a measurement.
{"formula": "MgZr3Ti", "space_group": "C2/m", "property": "Bader charges", "method": {"name": "r²SCAN, with Bader's analysis of the density", "program": "our DFT code", "known_error": "In our tests on over 100 crystals, our DFT code's and VASP's mean charges of an element differed by 0.01 e in the median, and by about 0.3 e at most, in perchlorates, where our DFT code's match a calculation with all the electrons."}, "notes": ["Sites are numbered by element in the order of the structure's list, and are given only where an element's atoms differ by 0.05 e or more.", "A Bader charge is not an oxidation state: in a salt it's usually smaller, and in an alloy it also counts how the atoms share the space.", "Our own script averages the atoms' charges, and gives any maximum of the density on a bond between two like atoms of a non-metal or metalloid to those atoms.", "Electrons between the atoms, as in an electride, count as an atom's unless the density has a maximum there."], "values": {"mean_charges_e": {"Mg": 1.23, "Zr": -0.53, "Ti": 0.36}, "charges_of_unlike_sites_e": {"Zr1": -0.15, "Zr2": -0.85, "Zr3": -0.59}, "mean_basin_volumes_Å3": {"Mg": 8.9, "Zr": 27.9, "Ti": 16.9}}, "structure": {"cell": {"a": 19.591, "b": 3.141, "c": 7.349, "beta": 104.71}, "sites": [["Mg", "4i", 0.0185, 0, 0.2156], ["Zr", "4i", 0.1861, 0, 0.3785], ["Zr", "4i", 0.3769, 0, 0.988], ["Zr", "4i", 0.4092, 0, 0.4078], ["Ti", "4i", 0.2168, 0, 0.8243]], "relaxed_in": "r²SCAN", "starting_structure": "a calculated one from the Alexandria database"}, "ground_state": {"method": "r²SCAN", "program": "our DFT code", "energy_above_hull_meV_per_atom": 57, "magnetic_order": "none"}, "run_times": {"this_property": ["Our DFT code, r²SCAN single point with Bader charges (10 atoms, 400 k-points): 27 s on 16 vCPUs (AMD EPYC)."]}}